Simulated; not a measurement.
{"formula": "Cu4CdZnSn2S8", "space_group": "P-42m", "property": "point defect", "of": {"defect": "Li on Cd's site"}, "method": {"name": "r²SCAN supercell at one k-point, searched from several starting structures in PBEsol, corrected for its size, and set against HSE06's band edges", "program": "VASP 6.6.1, with our DFT code for the band edges and the permittivity, and pydefect 0.10.1 for the correction", "known_error": "Twenty-four acceptors' levels were 0.26 eV from measured ones on average, and mostly too deep; formation energies were 0.5 eV off for Schottky and Frenkel pairs, nearly all in halides, and a like calculation of neutral oxygen vacancies was 0.8 eV off."}, "notes": ["Charges from +1 to −1 were calculated, in a supercell of 64 atoms whose images lie 11.0 Å apart. There, at one mean-value k-point, away from Γ, VASP relaxed eight defect structures with PBEsol, and then, with r²SCAN, the best at each charge that the defect held. A relaxation stops, often at its first step in the second functional, once it is predicted to gain under 4 meV more in the first or 8 meV in the second, and that gain is counted. One that runs out of steps may have up to 50 meV left. The size correction (after Kumagai and Oba) uses a static permittivity of 11.0 to 11.5 by axis, from our DFT code's perturbation theory with r²SCAN. That functional gives this crystal a direct gap of only 0.31 eV, so the permittivity is a rough one, from a coarse k-mesh that avoids the points of high symmetry.", "Only the nearest neighbours are listed, so longer bonds may be left out.", "The remaining notes are on the crystal's structure and ground state.", "r²SCAN puts Cu's and Ag's filled d levels too high, so such a compound's gap is typically 0.6 to 1.1 eV too narrow, and can close."], "structure": {"cell": {"a": 5.488, "c": 10.894}, "sites": [["Cu", "4m", 0, 0.5, 0.256], ["Cd", "1a", 0, 0, 0], ["Zn", "1b", 0.5, 0.5, 0.5], ["Sn", "1c", 0, 0, 0.5], ["Sn", "1d", 0.5, 0.5, 0], ["S", "4n", 0.2569, 0.2569, 0.142], ["S", "4n", 0.2558, 0.2558, 0.6303]], "relaxed_in": "r²SCAN", "starting_structure": "a calculated one from the Materials Project"}, "values": {"host_band_gap_eV": 1.14, "stable_charges": [0, -1], "transition_levels": [{"charges": "0/-1", "above_valence_band_eV": 0.06, "below_conduction_band_eV": 1.07, "kind": "shallow acceptor"}], "formation_energy_with_fermi_level_at_valence_band_top_eV": {"0": 0.76, "-1": 0.82}, "formation_energy_with_fermi_level_in_mid_gap_eV": 0.25, "growth_for_these_energies": {"favours_the_defect": "most", "chemical_potentials_from_elements_at_0_K_eV": {"Li": -2.22, "Cd": -1.08}, "in_equilibrium_with": ["the phases into which the crystal would decompose, in its place", "solid CdS from the Materials Project", "solid SnS from the Materials Project", "solid Li₂CdSnS₄ from the Materials Project"]}}, "ground_state": {"method": "r²SCAN", "program": "our DFT code", "energy_above_hull_meV_per_atom": 10, "magnetic_order": "none"}, "notes_on_the_results": {"notes": ["Aligned by the mean electrostatic potential, HSE06's valence-band top lies 0.68 eV below r²SCAN's, and its conduction-band bottom 0.12 eV above r²SCAN's, whose gap is 0.33 eV with the supercell's settings. These values leave out spin–orbit coupling, which narrows the ground state's gap by 0.02 eV. Unless it is said below, a deep level stays put while those edges move, so its depth changes by that edge's shift.", "The level (0/−1) is shallow: no deeper state of its hole was found by a search that began in PBEsol, and a hydrogen-like model with a calculated band mass of 0.61 free-electron masses binds it by roughly 0.064 eV.", "At a charge of −1, it has 4 S at 2.42 Å, where Cd had 4 S at 2.52 Å.", "These energies put the crystal 10 meV per atom above its competing phases of other formulas, which is within the functional's error, so it is taken as level with them, which narrows the chemical potentials' range or fixes them.", "With the Fermi level less than 0.32 eV below the conduction-band bottom its energy is below zero, so it would form until it had pushed the Fermi level back."]}, "run_times": {"this_property": ["Our DFT code, r²SCAN single point (16 atoms, 36 k-points): 11 s on 4 vCPUs (Intel Xeon).", "Our DFT code, HSE06 single point with band energies (16 atoms, 75 k-points, bands at 4 k-points): 4.2 min on 16 vCPUs (Intel Xeon).", "Our DFT code, r²SCAN single point with band energies (16 atoms, 64 k-points, bands at 4 k-points): 12 s on 4 vCPUs (Intel Xeon).", "Our DFT code, r²SCAN DFPT permittivity and Born charges with their ground state (16 atoms, 32 k-points): 3.0 min on 16 vCPUs (Intel Xeon).", "Our DFT code, r²SCAN DFPT Γ-point phonons with their ground state (16 atoms, 32 k-points): 17 min on 16 vCPUs (Intel Xeon).", "pydefect, finite-size charge corrections, 7 runs: 2 to 4 s each on 4 vCPUs (AMD EPYC), summing to 21 s.", "Its runs, timed or not, include those on the perfect crystal, and any on an element, but not those behind its hull of competing phases."]}}